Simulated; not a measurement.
{"formula": "BaCrF5", "space_group": "P2_12_12_1", "property": "surface energy and band edges", "of": {"face": "(0 0 1)", "termination": "2 F, with BaF at 0.14 Å beneath it as cut"}, "method": {"name": "r²SCAN+U (U = 1 eV on Cr) on a slab, with HSE06 for the band edges that are marked so", "program": "dft", "known_error": "Magnets with a gap are untested, and on ten faces of other crystals ionisation energies were on average 0.8 eV too low in r²SCAN and 0.4 eV off in HSE06, and up to 1.7 and 1.1 too low. No slab in those tests had a U."}, "notes": ["The slab was started in the crystal's magnetic order, and no other was tried at the face.", "The band edges are the crystal's own, and leave out the face's states in the gap.", "The moments are sizes, for each element's outermost atoms, however deep those lie. Each is within a sphere whose radius is about 0.4 of its atom's shortest bond, so a change in that bond at the face changes the value by that alone.", "The cut breaks 21.4 Ba–F (2.78 to 2.98 Å) bonds per nm², for the two new faces together.", "With a U, the d or f electrons at a face may have several states, and no other was sought.", "The slab is bare and stoichiometric. A learned potential (PET-OMat) chose its cut and starting positions, from which r²SCAN+U relaxed it, with its middle held. A reconstruction may have been missed.", "The remaining notes are on the crystal's structure and ground state.", "In our tests on five chlorides and bromides, the gap in r²SCAN with a U was up to 1.5 eV too narrow. We have tested no fluoride, whose gap may be several eV too narrow.", "r²SCAN+U can choose the wrong magnetic order, or give one to a crystal that really has none."], "structure": {"cell": {"a": 4.911, "b": 5.71, "c": 13.941}, "sites": [["Ba", "4a", 0.2284, 0.1592, 0.1583], ["Cr", "4a", 0.1727, 0.1459, 0.4156], ["F", "4a", 0.0139, 0.8702, 0.0021], ["F", "4a", 0.0236, 0.8954, 0.4862], ["F", "4a", 0.1282, 0.6506, 0.1684], ["F", "4a", 0.174, 0.0743, 0.8297], ["F", "4a", 0.1937, 0.6019, 0.8393]], "relaxed_in": "r²SCAN+U (U = 1 eV on Cr)", "starting_structure": "a calculated one from the Materials Project", "slab": {"atoms": 56, "thickness_A": 27.9, "surface_cell": {"a": 4.91, "b": 5.71, "gamma": 90.0}}}, "values": {"surface_energy_J_per_m2": 0.38, "ionisation_energy_eV": 6.08, "electron_affinity_eV": 2.02, "ionisation_energy_hse06_eV": 7.24, "electron_affinity_hse06_eV": 1.4, "gap_at_face_eV": 3.84, "filled_surface_states_above_valence_top_eV": 0.22, "tensile_surface_stress_averaged_over_directions_N_per_m": 0.7, "outer_atoms_move_out_from_slab_middle_A": {"F": 0.01}, "moment_within_spheres_of_topmost_atoms_μB": {"Cr": 2.37}, "their_moment_within_spheres_in_the_crystal_μB": {"Cr": 2.38}}, "ground_state": {"method": "r²SCAN+U", "program": "dft", "energy_above_hull_meV_per_atom": 0, "magnetic_order": "antiferromagnetic"}, "run_times": {"this_property": ["The learned potential PET-OMat, first guess at the structure, which DFT may not use (28 atoms): 19 s on 4 vCPUs (AMD EPYC).", "The learned potential PET-OMat, screening and relaxations of candidate slabs, 4 runs: from 1.9 min (at most 96 atoms, 1 face) to 7.5 min (at most 200 atoms, 5 faces) on 16 vCPUs, summing to 19 min.", "r²SCAN+U relaxation in a fixed cell (28 atoms, 12 k-points, spin-polarised, cell with vacuum, 6 steps): 5 s on one H100 GPU.", "r²SCAN+U single point, 3 runs (28 atoms, spin-polarised): from 59 s (40 k-points) to 2.9 min (42 k-points) on 4 vCPUs, summing to 5.9 min.", "r²SCAN+U relaxation in a fixed cell, 7 runs (spin-polarised, cell with vacuum): from 2.0 min (56 atoms, 12 k-points, 4 steps) to 12 min (140 atoms, 6 k-points, 6 steps) on 16 vCPUs (Intel Xeon), summing to 34 min.", "r²SCAN+U single point, 12 runs (spin-polarised): from 14 s (28 atoms, 9 k-points, cell with vacuum) to 7.8 min (140 atoms, 6 k-points, cell with vacuum) on 16 vCPUs, summing to 27 min.", "r²SCAN+U single point with band energies, 4 runs (spin-polarised, cell with vacuum): from 6.7 min (84 atoms, 10 k-points, bands at 18 k-points) to 16 min (140 atoms, 6 k-points, bands at 14 k-points) on 16 vCPUs (Intel Xeon), summing to 38 min.", "r²SCAN+U single point with band energies (28 atoms, 18 k-points, bands at 1 k-point, spin-polarised): 86 s on 4 vCPUs (Intel Xeon).", "HSE06 single point with band energies (28 atoms, 18 k-points, bands at 4 k-points, spin-polarised): 1.8 min on 16 vCPUs (AMD EPYC).", "HSE06 single point, 4 runs (spin-polarised, cell with vacuum): from 67 s (28 atoms, 9 k-points) to 4.3 min (56 atoms, 3 k-points) on 16 vCPUs (Intel Xeon), summing to 13 min.", "Together these used 36 vCPU-hours and 5 s of an H100.", "These runs were for 4 cuts of its faces together."]}}